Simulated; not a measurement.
{"formula": "WSe2", "space_group": "P6_3/mmc", "property": "a dopant's or impurity's charge states, levels and formation energy", "of": {"defect": "Zr on W's site"}, "series": ["Guests on W's site in WSe2 (P6_3/mmc)", "Zr on W's site in different crystals"], "results": {"r²SCAN+rVV10": {"method": {"name": "r²SCAN+rVV10 supercell at one k-point, searched from several starting structures in PBEsol, corrected for its size, and set against HSE06's band edges, with the energies of the states that are stable or nearly so from a larger supercell of 114 atoms at four k-points", "program": "VASP 6.6.1 for the supercells and the alignment of the band edges, and our DFT code for the host's permittivities, gap in HSE06 and competing phases, with our own scripts for the search, the relaxations and the size correction", "known_error": "As it's run here, against 33 measured levels of 4d and 5d metals on a site (21 in Si or Ge), this method was 0.18 eV off on average, or 14% of the gap (35% at worst), and mostly too high, where guessing mid-gap is 26% off. Any that it didn't find in the gap (5) count as at its edge. That passed our mark. The tests of the method as it's run here weren't blind: the calculation, and our rules for which values count, were refined after results on those cases had been seen, though nothing was fitted to them. Formation energies were checked only for 8 interstitial 3d metals in Si, and were 0.43 eV (16%) from measured ones on average, and mostly too low.", "formation_energies": "They are VASP's, all raised by 0.02 eV, which is our DFT code's difference from it on single points at a charge of −2, each with its own elements. That is because VASP's PAW files here are lighter."}, "values": {"host_band_gap_in_HSE06_eV": 1.5, "stable_charges": [0, -1, -2], "transition_levels": [{"charges": "0/-1", "above_valence_band_eV": 0.29, "below_conduction_band_eV": 1.21}, {"charges": "-1/-2", "above_valence_band_eV": 0.65, "below_conduction_band_eV": 0.85}], "formation_energy_with_fermi_level_at_valence_band_top_eV": {"+1": 1.93, "0": 1.57, "-1": 1.86, "-2": 2.51}, "formation_energy_with_fermi_level_in_mid_gap_eV": 1.0, "growth_for_these_energies": {"favours_the_defect": "most", "chemical_potentials_from_elements_at_0_K_eV": {"Zr": -2.88, "W": 0.0}, "in_equilibrium_with": ["solid ZrSe₂ from the Materials Project"]}, "unpaired_electrons": {"0": null, "-1": 1, "-2": 0}, "capture_of_a_carrier": {"check_of_the_relaxation_energy": {"method": "r²SCAN+rVV10 in VASP, on its own structures, corrected for each cell's size", "in_the_first_supercell_at_one_k_point_eV": 0.02, "in_114_atoms_with_four_k_points_eV": 0.01}, "charge_before": -1, "captures": "electron", "zero_phonon_line_eV": 0.85, "relaxation_energy_eV": 0.02, "mean_phonon_energy_meV": null, "huang_rhys_factor": null, "classical_barrier_to_nonradiative_capture_eV": null, "emission_peak_if_radiative_eV": 0.83, "emission_width_at_300_K_eV": 0.08}}, "bader_charges": {"method": "Bader's partition of r²SCAN+rVV10's density in our DFT code, on VASP's structures and spins, in units of e. They are usually much smaller than formal charges.", "by_the_cell's_charge": {"0": {"guest": 1.77, "atom_that_it_replaces": 1.18, "nearest_neighbours": [{"element": "Se", "count": 6, "mean_charge": -0.7, "in_the_perfect_crystal": -0.59}]}, "−1": {"guest": 1.75, "atom_that_it_replaces": 1.18, "nearest_neighbours": [{"element": "Se", "count": 6, "mean_charge": -0.72, "in_the_perfect_crystal": -0.59}]}, "−2": {"guest": 1.72, "atom_that_it_replaces": 1.18, "nearest_neighbours": [{"element": "Se", "count": 6, "mean_charge": -0.75, "in_the_perfect_crystal": -0.59}]}}}, "second_code": {"method": "Our DFT code repeated the stable states in r²SCAN+rVV10 as single points on VASP's structures and spins, with its own PAW files and its own energies of the elements. It then searched each for a lower electronic state, with the spin free and the atoms held. The structures, the band edges, any change in a larger supercell and any hydrogen-like estimate are taken from the first calculation, so those aren't checked.", "levels_above_valence_band": {"(0/−1)": {"VASP_eV": 0.29, "dft_eV": 0.29, "difference_as_percent_of_the_gap": -0.1}, "(−1/−2)": {"VASP_eV": 0.65, "dft_eV": 0.65, "difference_as_percent_of_the_gap": 0.2}}, "formation_energy_from_the_elements_in_mid_gap": {"VASP_eV": -1.9, "dft_eV": -1.88, "difference_as_percent": 1.2}, "search_by_charge": {"0": "It found no state more than 0.05 eV lower.", "−1": "It found no state more than 0.05 eV lower.", "−2": "It found no state more than 0.05 eV lower."}}, "g0w0": {"method": "Our DFT code ran G₀W₀ from r²SCAN, without spin–orbit coupling, on the host's own cell, with a k-mesh of 5×5×2, and on the defect's closed shells, with the supercell's 54 sites and one k-point. A closed shell's quasiparticle gives the level with the atoms held, and our own code corrects that for the cell's size, taking its charge as a point. It also adds the change that treating the layers as dielectric slabs makes to r²SCAN+rVV10's level in that cell. VASP's energy of the relaxation that follows is added where an electron leaves, and subtracted where one arrives. A level that takes several electrons at once is the mean of its steps. These levels weren't converged in the cell's size or checked against measurements, and a d or f level can depend strongly on the functional from which G₀W₀ starts.", "host's_gap_eV": 1.48, "levels": {"(0/−1)": {"r²SCAN+rVV10's_level_as_percent_of_HSE06's_gap": 19, "G₀W₀'s_level_above_its_valence_band_eV": 0.28, "as_percent_of_its_gap": 19, "steps": [{"from_charge": 0, "to_charge": -1, "G₀W₀'s_level_with_the_atoms_held_eV": 0.24, "r²SCAN+rVV10's_relaxation_energy_eV": 0.02, "change_in_a_larger_supercell_eV": 0.05}]}, "(−1/−2)": {"r²SCAN+rVV10's_level_as_percent_of_HSE06's_gap": 43, "G₀W₀'s_level_above_its_valence_band_eV": 0.66, "as_percent_of_its_gap": 45, "steps": [{"from_charge": -2, "to_charge": -1, "G₀W₀'s_level_with_the_atoms_held_eV": 0.62, "r²SCAN+rVV10's_relaxation_energy_eV": 0.01, "change_in_a_larger_supercell_eV": 0.03}]}}}}, "HSE06": {"method": {"name": "HSE06 supercell at one k-point, with the atoms relaxed from where r²SCAN+rVV10 left them after a search in PBEsol, and corrected for its size, with r²SCAN+rVV10's changes of energy in a larger supercell of 114 atoms at four k-points", "program": "Our DFT code, after the semilocal runs in VASP 6.6.1, with our own scripts for the search, the relaxations and the size correction", "known_error": "As it's run here, against 33 measured levels of 4d and 5d metals on a site (21 in Si or Ge), this method was 0.12 eV off on average, or 10% of the gap (32% at worst), and mostly too high, where guessing mid-gap is 26% off. Any that it didn't find in the gap (6) count as at its edge. That passed our mark. The tests of the method as it's run here weren't blind: the calculation, and our rules for which values count, were refined after results on those cases had been seen, though nothing was fitted to them."}, "values": {"host_band_gap_eV": 1.51, "stable_charges": [0, -1, -2], "transition_levels": [{"charges": "0/-1", "above_valence_band_eV": 0.18, "below_conduction_band_eV": 1.33}, {"charges": "-1/-2", "above_valence_band_eV": 0.56, "below_conduction_band_eV": 0.95}], "capture_of_a_carrier": {"check_of_the_relaxation_energy": {"method": "r²SCAN+rVV10 in VASP, on its own structures, corrected for each cell's size", "in_the_first_supercell_at_one_k_point_eV": 0.02, "in_114_atoms_with_four_k_points_eV": 0.01}, "charge_before": -1, "captures": "electron", "zero_phonon_line_eV": 0.95, "relaxation_energy_eV": 0.02, "mean_phonon_energy_meV": null, "huang_rhys_factor": null, "classical_barrier_to_nonradiative_capture_eV": null, "emission_peak_if_radiative_eV": 0.93, "emission_width_at_300_K_eV": 0.07}}}, "DD-RSH-CAM": {"method": {"name": "DD-RSH-CAM supercell at one k-point, with the atoms relaxed from where r²SCAN+rVV10 left them after a search in PBEsol, and corrected for its size, with r²SCAN+rVV10's changes of energy in a larger supercell of 114 atoms at four k-points", "program": "Our DFT code, after the semilocal runs in VASP 6.6.1, with our own scripts for the search, the relaxations and the size correction", "known_error": "As it's run here, against 31 measured levels of 4d and 5d metals on a site (21 in Si or Ge), this method was 0.17 eV off on average, or 13% of the gap (32% at worst), and mostly too high, where guessing mid-gap is 25% off. Any that it didn't find in the gap (6) count as at its edge. That passed our mark. It gave no value for 2 more. The tests of the method as it's run here weren't blind: the calculation, and our rules for which values count, were refined after results on those cases had been seen, though nothing was fitted to them."}, "values": {"host_band_gap_eV": 1.51, "stable_charges": [0, -1, -2], "transition_levels": [{"charges": "0/-1", "above_valence_band_eV": 0.22, "below_conduction_band_eV": 1.28}, {"charges": "-1/-2", "above_valence_band_eV": 0.6, "below_conduction_band_eV": 0.91}], "capture_of_a_carrier": {"check_of_the_relaxation_energy": {"method": "r²SCAN+rVV10 in VASP, on its own structures, corrected for each cell's size", "in_the_first_supercell_at_one_k_point_eV": 0.02, "in_114_atoms_with_four_k_points_eV": 0.01}, "charge_before": -1, "captures": "electron", "zero_phonon_line_eV": 0.91, "relaxation_energy_eV": 0.02, "mean_phonon_energy_meV": null, "huang_rhys_factor": null, "classical_barrier_to_nonradiative_capture_eV": null, "emission_peak_if_radiative_eV": 0.89, "emission_width_at_300_K_eV": 0.08}}}}, "agreement": "The functionals r²SCAN+rVV10, HSE06 and DD-RSH-CAM agree that this defect can turn negative (an acceptor level), and that it is stable at a charge of 0, −1 and −2. A level counts here however deep it is, and needn't dope the crystal. Of the levels that can be compared, (0/−1) differs most: r²SCAN+rVV10, HSE06 and DD-RSH-CAM put it 19%, 12% and 15% of the way up their gaps, and differ by 7% of the gap. These results aren't independent: the hybrids start from r²SCAN+rVV10's structures and spins, or from each other's, and try no other charge, and r²SCAN+rVV10 takes HSE06's band edges.", "formation_energy_from_the_elements_in_mid_gap": {"about": "The guest comes from its element at 0 K, and any atom that it replaces returns to its own, so no compound limits their chemical potentials. The Fermi level is in the middle of HSE06's gap, and each method has its own lowest charge there. The elements have r²SCAN's structures and magnetic orders in each method, but for weak moments and moves worth under 0.05 eV, and any change that r²SCAN found in a larger supercell is added in each. Unless it's noted otherwise, the r²SCAN and rev-vdW-DF2 values are VASP's, shifted by our DFT code's difference from it on single points in r²SCAN. The HSE06 value comes from the same code and supercells as its levels, with no dispersion forces. The rev-vdW-DF2 value comes from single points in VASP on r²SCAN's structures and spins, at each charge within 0.5 eV of the lowest in r²SCAN. HSE06's and rev-vdW-DF2's formation energies haven't been checked against measurements. HSE06's value rests on elemental W and Zr, and a hybrid is poorly suited to a metal with partly filled d bands.", "r²SCAN+rVV10": {"program": "VASP, shifted towards our DFT code", "charge": -2, "energy_eV": -1.88}, "HSE06": {"program": "our DFT code", "charge": -2, "energy_eV": -1.91, "by_charge_with_fermi_level_at_valence_band_top_eV": {"0": -1.14, "−1": -0.96, "−2": -0.4}}, "rev-vdW-DF2": {"program": "VASP, shifted towards our DFT code", "charge": -2, "energy_eV": -1.6}, "agreement": {"on_the_sign": "they agree", "spread_eV": 0.31, "spread_as_percent_of_the_mean_size": 17}}, "explaining_quantities": {"about": "These are for the first supercell, and the charges that came out stable, except those whose energy is only an estimate. Each functional relaxes from the last one's structure, and stops once it's predicted to gain under 8 meV more (16 in r²SCAN, after its first step), so distances may be a few hundredths of an Å off its own minimum, or still the last one's. One k-point can split bonds that should be equal, by as much as 6% for a soft centre in a narrow gap, and so a splitting of that size doesn't show a real distortion. A guest's move off its site may be false too. Orbitals are Kohn–Sham ones at the supercell's one k-point, which misses the band edges, and count from that functional's own valence-band top with no correction for the cell's charge, so they aren't transition levels. The nearest atoms needn't all be bonded.", "host_band_edges_on_r²SCAN+rVV10's_structure_with_the_mean_potentials_aligned": {"r²SCAN+rVV10": {"valence_band_top_eV": 0.0, "conduction_band_bottom_eV": 1.12}, "HSE06": {"valence_band_top_eV": -0.2, "conduction_band_bottom_eV": 1.3}}, "host_static_permittivity_in_r²SCAN_principal_values": [6.3, 14.6, 14.6], "r²SCAN+rVV10": {"moments_and_shares": "within VASP's atomic spheres", "nearest_atoms_of_the_replaced_atom_Å": {"Se": [2.52, 2.52, 2.53, 2.53, 2.53, 2.53]}, "by_charge": {"0": {"is_settled": false, "no_atom_moved_in_this_functional": true, "nearest_atoms_Å": {"Se": [2.6, 2.6, 2.62, 2.62, 2.63, 2.62]}, "guest_off_its_site_Å": 0.02, "largest_move_of_a_host_atom_Å": 0.1, "the_cell's_moment_μB": 0, "highest_filled_orbital": {"eV": -0.18, "percent_on_the_guest": 6}, "lowest_empty_orbital": {"eV": 0.03, "percent_on_the_guest": 9}}, "-1": {"no_atom_moved_in_this_functional": true, "nearest_atoms_Å": {"Se": [2.61, 2.61, 2.62, 2.62, 2.63, 2.63]}, "guest_off_its_site_Å": 0.01, "largest_move_of_a_host_atom_Å": 0.1, "the_cell's_moment_μB": 1, "moment_on_the_guest_μB": 0.09, "highest_filled_orbital": {"eV": 0.1, "percent_on_the_guest": 9}, "lowest_empty_orbital": {"eV": 0.29, "percent_on_the_guest": 10}}, "-2": {"no_atom_moved_in_this_functional": true, "nearest_atoms_Å": {"Se": [2.61, 2.61, 2.63, 2.63, 2.63, 2.63]}, "guest_off_its_site_Å": 0.01, "largest_move_of_a_host_atom_Å": 0.1, "the_cell's_moment_μB": 0, "highest_filled_orbital": {"eV": 0.45, "percent_on_the_guest": 11}, "lowest_empty_orbital": {"eV": 1.49, "percent_on_the_guest": 0}}}}, "HSE06": {"moments_and_shares": "Hirshfeld's and Voronoi's, in our DFT code", "nearest_atoms_of_the_replaced_atom_Å": {"Se": [2.52, 2.52, 2.52, 2.52, 2.52, 2.52]}, "by_charge": {"0": {"no_atom_moved_in_this_functional": true, "nearest_atoms_Å": {"Se": [2.6, 2.6, 2.62, 2.62, 2.62, 2.62]}, "guest_off_its_site_Å": 0.02, "largest_move_of_a_host_atom_Å": 0.1, "the_cell's_moment_μB": 0, "highest_filled_orbital": {"eV": -0.28, "percent_on_the_guest": 7}, "lowest_empty_orbital": {"eV": 0.24, "percent_on_the_guest": 10}}, "-1": {"no_atom_moved_in_this_functional": true, "nearest_atoms_Å": {"Se": [2.61, 2.61, 2.62, 2.62, 2.62, 2.62]}, "guest_off_its_site_Å": 0.01, "largest_move_of_a_host_atom_Å": 0.1, "the_cell's_moment_μB": 1, "moment_on_the_guest_μB": 0.12, "highest_filled_orbital": {"eV": 0.06, "percent_on_the_guest": 9}, "lowest_empty_orbital": {"eV": 0.58, "percent_on_the_guest": 11}}, "-2": {"no_atom_moved_in_this_functional": true, "nearest_atoms_Å": {"Se": [2.61, 2.61, 2.62, 2.62, 2.62, 2.63]}, "guest_off_its_site_Å": 0.01, "largest_move_of_a_host_atom_Å": 0.1, "the_cell's_moment_μB": 0, "highest_filled_orbital": {"eV": 0.44, "percent_on_the_guest": 11}, "lowest_empty_orbital": {"eV": 1.91, "percent_on_the_guest": 0}}}}, "DD-RSH-CAM": {"moments_and_shares": "Hirshfeld's and Voronoi's, in our DFT code", "nearest_atoms_of_the_replaced_atom_Å": {"Se": [2.52, 2.52, 2.52, 2.52, 2.52, 2.52]}, "by_charge": {"0": {"nearest_atoms_Å": {"Se": [2.6, 2.6, 2.62, 2.62, 2.62, 2.62]}, "guest_off_its_site_Å": 0.02, "largest_move_of_a_host_atom_Å": 0.11, "the_cell's_moment_μB": 0, "highest_filled_orbital": {"eV": -0.23, "percent_on_the_guest": 7}, "lowest_empty_orbital": {"eV": 0.32, "percent_on_the_guest": 10}}, "-1": {"no_atom_moved_in_this_functional": true, "nearest_atoms_Å": {"Se": [2.61, 2.61, 2.62, 2.62, 2.62, 2.62]}, "guest_off_its_site_Å": 0.01, "largest_move_of_a_host_atom_Å": 0.1, "the_cell's_moment_μB": 1, "moment_on_the_guest_μB": 0.12, "highest_filled_orbital": {"eV": 0.08, "percent_on_the_guest": 9}, "lowest_empty_orbital": {"eV": 0.63, "percent_on_the_guest": 11}}, "-2": {"no_atom_moved_in_this_functional": true, "nearest_atoms_Å": {"Se": [2.61, 2.61, 2.62, 2.62, 2.62, 2.63]}, "guest_off_its_site_Å": 0.01, "largest_move_of_a_host_atom_Å": 0.1, "the_cell's_moment_μB": 0, "highest_filled_orbital": {"eV": 0.44, "percent_on_the_guest": 11}, "lowest_empty_orbital": {"eV": 1.92, "percent_on_the_guest": 0}}}}}, "structure": {"host": {"relaxed_in": "r²SCAN+rVV10", "relaxed_by": "our DFT code", "cell": {"a": 3.3, "c": 13.151}, "sites": [["W", "2c", "1/3", "2/3", 0.25], ["Se", "4f", "1/3", "2/3", 0.6234]], "starting_structure": "a measured one from the Crystallography Open Database"}, "defect_in_r²SCAN+rVV10": {"supercell_vectors_Å": [[9.9, 0.0, 0.0], [4.95, 8.574, 0.0], [0.0, 0.0, 13.151]], "the_16_nearest_atoms_from_the_guest_by_charge_Å": {"0, not settled": [["Se", -1.71, -0.99, 1.7], ["Se", -1.71, -0.99, -1.69], ["Se", 1.75, -0.99, 1.68], ["Se", 0.02, 2.01, -1.68], ["Se", 0.02, 2.01, 1.69], ["Se", 1.76, -0.99, -1.68], ["W", -3.31, -0.01, 0.0], ["W", -1.67, -2.87, 0.0], ["W", -1.63, 2.91, 0.0], ["W", 1.67, 2.89, 0.0], ["W", 3.34, -0.01, 0.0], ["W", 1.71, -2.87, 0.0], ["Se", 0.03, -3.79, -1.64], ["Se", 0.03, -3.79, 1.64], ["Se", -3.27, 1.92, -1.64], ["Se", -3.27, 1.92, 1.65]], "-1": [["Se", -1.72, -0.99, 1.7], ["Se", -1.72, -0.98, -1.7], ["Se", 1.75, -0.98, -1.7], ["Se", 1.75, -0.98, 1.7], ["Se", 0.02, 2.01, 1.69], ["Se", 0.02, 2.01, -1.69], ["W", -1.67, -2.87, 0.0], ["W", -3.32, 0.0, 0.0], ["W", 1.7, -2.87, 0.0], ["W", -1.64, 2.91, 0.0], ["W", 3.34, 0.0, 0.0], ["W", 1.66, 2.9, 0.0], ["Se", 0.02, -3.79, -1.65], ["Se", 0.02, -3.79, 1.65], ["Se", -3.28, 1.92, 1.65], ["Se", -3.28, 1.92, -1.65]], "-2": [["Se", -1.71, -0.98, 1.71], ["Se", -1.71, -0.98, -1.71], ["Se", 1.74, -0.98, 1.71], ["Se", 1.74, -0.98, -1.71], ["Se", 0.02, 2.0, 1.71], ["Se", 0.01, 2.0, -1.71], ["W", 1.68, -2.86, 0.0], ["W", -1.64, 2.89, 0.0], ["W", -1.67, -2.87, 0.0], ["W", -3.33, -0.01, 0.0], ["W", 1.65, 2.9, 0.0], ["W", 3.34, -0.02, 0.0], ["Se", 0.01, -3.79, -1.65], ["Se", 0.01, -3.79, 1.65], ["Se", -3.28, 1.92, 1.65], ["Se", -3.28, 1.92, -1.65]]}}}, "notes": {"on all the methods": ["Charges from +2 to −2 were calculated, in a supercell of 54 atoms whose images lie 9.9 Å apart. There, at one mean-value k-point, away from Γ, VASP relaxed 45 defect structures with PBEsol, and then, with r²SCAN+rVV10, the best at each charge that the defect held. A relaxation stops, often at its first step in the second functional, once it is predicted to gain under 4 meV more in the first or 8 meV in the second (16 after its first step), and that gain is counted. One that runs out of steps may have up to 50 meV left. The size correction (after Kumagai and Oba) uses a static permittivity of 6.4 to 14.6 by axis. That correction takes the crystal as uniform, and served for the search's comparisons of sites, structures and spins in PBEsol and r²SCAN+rVV10, and for relaxation energies. For the formation energies and levels it was then replaced, in each functional and supercell, by a like correction for a Gaussian charge in a stack of dielectric slabs, one for each layer, with 0.7 Å of vacuum between them and the same overall permittivities. That includes a dipole across the nearest gap between layers, whose size was matched to the far atoms' potentials. None of the tests against measurements used the slabs. Of the structures in PBEsol, 24 began from random distortions, at charges of +1, 0, −1 and −2. Where PBEsol left other forms near the best there, the lowest few were relaxed in r²SCAN+rVV10 too. That stage found no clearly lower state that is counted.", "An electron that might trap itself beside it wasn't sought.", "Only the nearest neighbours are listed, so longer bonds may be left out.", "Every value leaves out spin–orbit coupling, which in r²SCAN+rVV10 narrows the host's gap by 0.08 eV (7%).", "The host was relaxed with its symmetry kept. On a coarser k-mesh that both codes took, VASP's gap with the supercell's PAW files differs from our DFT code's in HSE06 by +0.019 eV (+1.3%), and in DD-RSH-CAM by +0.040 eV (+2.7%).", "DD-RSH-CAM's share of exact exchange comes from the electronic permittivity in r²SCAN, and wasn't made self-consistent. Fitted to the screening in the random-phase approximation on r²SCAN's bands, its inverse range is 1.36 Å⁻¹.", "The search can still miss a lower structure. In 91 settled defects of a random sample, twelve further random starting structures at each charge that they held lowered the least energy at some Fermi level by over 0.1 eV in 11, in r²SCAN's first supercell. The median of those falls was 0.4 eV (17% of the gap), and the largest 1.9 eV. Counting unstable charges too, 27 of 424 states fell by over 0.1 eV. This record's values include no such further random structures.", "To scale any error here, 0.1 eV is 6.7% of this crystal's gap in HSE06. The tests and other runs of ours that the methods' notes cite mostly used earlier builds of the programs."], "on r²SCAN+rVV10": ["Aligned by the mean electrostatic potential, HSE06's valence-band top lies 0.20 eV below r²SCAN+rVV10's, and its conduction-band bottom 0.18 eV above r²SCAN+rVV10's, whose gap is 1.12 eV with the supercell's settings. Unless it is said below, a deep level stays put while those edges move, so its depth changes by that edge's shift.", "With r²SCAN+rVV10, VASP also relaxed the states that are stable or nearly so in a larger supercell, of 114 atoms whose images lie 14.4 Å apart, and corrected them likewise. That changed their energies by −0.15 eV at 0, −0.10 eV at −1 and −0.07 eV at −2. In that cell they and the perfect crystal were last relaxed with four k-points in place of one, which by itself changed their energies by up to 0.01 eV. The results include those changes, while the structures and the relaxation that follows a capture are the first cell's. Any other charge takes the change of the nearest one that was repeated. Counting from the valence-band top, the first cell alone gave (0/−1) at 0.24 eV; (−1/−2) at 0.62 eV.", "No positive state was found to be stable in the gap (though the crossing (+1/0) lies only 0.36 eV inside the valence band).", "At a charge of 0, it has 6 Se at 2.62 Å, where W had 6 Se at 2.53 Å. At a charge of −1, with one unpaired electron and 77% of the atoms' spin on six W and one Zr, it has 6 Se at 2.62 Å, where W had 6 Se at 2.53 Å. At a charge of −2, it has 6 Se at 2.62 Å, where W had 6 Se at 2.53 Å.", "At a charge of −1 the defect can capture an electron from the conduction-band bottom, which frees 0.85 eV. The atoms then move, by 0.6 amu^½ Å in mass-weighted distance, and give 0.02 eV to phonons, so the emission peaks at 0.83 eV. They relax too little within the cell for the phonons' energy to be told from noise, but by a classical estimate the band is 0.08 eV wide at half its height at 300 K. As it came, that energy is 27 meV, for a Huang–Rhys factor of 0.9, which is only for information. The two states' parabolas cross 7.0 eV up, which is the classical barrier to capture without light. Any error in HSE06's gap passes into these energies. This isn't the light of a transition within Zr's own d or f shells, which wasn't calculated. With so little relaxation the barrier can't be told from noise either. In our tests of an earlier version of this method in GaN, emission peaks were 0.15 to 0.9 eV too low, or 4 to 26% of its gap.", "Each layer's mean position in its plane was held, since in a supercell one defect can make whole layers slide, as it couldn't in a large crystal. Where Zr has a partly filled d or f shell, its levels are less sure, since r²SCAN misplaces such a shell. The spin isn't settled, since in the first supercell, with two unpaired electrons the charge of 0 lies only about 0.05 eV higher than with none. No sure result came of the search for a distortion that traps a hole at a charge of 0, so a lower state at a charge of +1 may have been missed.", "With the Fermi level at the valence-band top, the formation energy is 2.96 eV at a charge of +2. By these runs that charge is never stable, and in a larger cell the defect may not keep it.", "With the Fermi level less than 0.25 eV below the conduction-band bottom its energy is below zero, so it would form until it had pushed the Fermi level back.", "At a charge of +1, where it isn't stable, the last carriers may be the band's own, which only so small a cell holds near the defect.", "The chemical potentials rest on energies at 0 K in r²SCAN+rVV10, by our DFT code, of the elements, the host and any competing phases, each relaxed within its symmetry and searched for lower magnetic states in small cells. Those phases were picked from lists of known and predicted crystals by earlier calculations and learned potentials' estimates, so one may have been missed. Unmeasured cells that seem to be only the host with a little of the guest weren't counted.", "The formation energy depends only on the difference between the two chemical potentials, and other pairs may give the same."], "on HSE06": ["Our DFT code then relaxed the perfect cell and six of the defect's structures in HSE06, on the same lattice but without dispersion forces. The perfect cell's atoms moved by up to 0.01 Å, which gained 0.03 eV, and the defect's structures were given the same moves beforehand. The valence-band top and the gap of 1.51 eV are HSE06's by our DFT code for the crystal's own cell, whose atoms were relaxed likewise, but on a k-mesh and with its symmetry kept. That widened the gap by 0.01 eV.", "At each structure's end our DFT code searched for a lower electronic state, with the net spin free. The atoms were held in that search, so it can miss a state that is lower only once they have moved. At a charge of +2 it found a state 0.04 eV lower, with a net moment of 0.0 μB, which isn't counted, since a carrier is in a band or a wide orbital there, which gains too much by exchange with itself in so small a cell.", "With r²SCAN+rVV10, VASP also relaxed the states that are stable or nearly so in a larger supercell, of 114 atoms whose images lie 14.4 Å apart, and corrected them likewise. That changed their energies by −0.15 eV at 0, −0.10 eV at −1 and −0.07 eV at −2. In that cell they and the perfect crystal were last relaxed with four k-points in place of one, which by itself changed their energies by up to 0.01 eV. HSE06 wasn't run in that cell, and its energies at those charges are given the same changes. Any other charge takes the change of the nearest one that was repeated.", "As the Fermi level rises through the gap, the defect's charge goes from 0 to −1, then −2. (0/−1) lies 0.18 eV above the valence-band top and 1.33 eV below the conduction-band bottom. (−1/−2) lies 0.56 eV above the valence-band top and 0.95 eV below the conduction-band bottom. No positive state was found to be stable in the gap (though the crossing (+1/0) lies only 0.23 eV inside the valence band).", "Counting from the valence-band top, the study from r²SCAN+rVV10's energies, in HSE06's gap of 1.50 eV on r²SCAN's structure, has (0/−1) at 0.29 eV; (−1/−2) at 0.65 eV.", "At a charge of 0, it has 6 Se at 2.61 Å, where W had 6 Se at 2.52 Å. At a charge of −1, with one unpaired electron and 67% of the atoms' spin on one Zr and six W, it has 6 Se at 2.62 Å, where W had 6 Se at 2.52 Å. At a charge of −2, it has 6 Se at 2.62 Å, where W had 6 Se at 2.52 Å.", "The defect's own relaxation in HSE06 gained 0.01 eV at +2, 0.01 eV at +1, 0.00 eV at 0, 0.00 eV at −1 and 0.00 eV at −2.", "At a charge of −1 the defect can capture an electron from the conduction-band bottom, which frees 0.95 eV. The atoms then move, by 0.6 amu^½ Å in mass-weighted distance, and give 0.02 eV to phonons, so the emission peaks at 0.93 eV. They relax too little within the cell for the phonons' energy to be told from noise, but by a classical estimate the band is 0.07 eV wide at half its height at 300 K. As it came, that energy is 25 meV, for a Huang–Rhys factor of 0.7, which is only for information. The two states' parabolas cross 12.5 eV up, which is the classical barrier to capture without light. Any error in HSE06's gap passes into these energies. This isn't the light of a transition within Zr's own d or f shells, which wasn't calculated. With so little relaxation the barrier can't be told from noise either. This hybrid's light, as it's calculated here, wasn't checked against measurement.", "Each layer's mean position in its plane was held, since in a supercell one defect can make whole layers slide, as it couldn't in a large crystal. Where Zr has a partly filled d or f shell, its levels are less sure, since its starting structures and spins come from semilocal functionals, and a hybrid too can misplace such a shell. No sure result came of the search for a distortion that traps a hole at a charge of 0, so a lower state at a charge of +1 may have been missed."], "on DD-RSH-CAM": ["Our DFT code then relaxed the perfect cell and six of the defect's structures in DD-RSH-CAM, on the same lattice but without dispersion forces. The perfect cell's atoms moved by up to 0.01 Å, which gained 0.02 eV, and the defect's structures were given the same moves beforehand. The valence-band top and the gap of 1.51 eV are DD-RSH-CAM's by our DFT code for the crystal's own cell, whose atoms were relaxed likewise, but on a k-mesh and with its symmetry kept. That widened the gap by 0.01 eV. DD-RSH-CAM's share of exact exchange falls from 100% at short range to 8% at long range, which is the inverse of the crystal's electronic permittivity, and is half way between at 0.4 Å. Where a band edge is made of d levels whose shell isn't full, DD-RSH-CAM's gap can be far too wide: by 1 to 3 eV in the monoxides from MnO to NiO (Liu et al., 2020, J. Phys.: Condens. Matter 32, 015502). In our tests it is 0.7 eV too wide in TiO₂, whose shell is empty, and in LiCoO₂, whose cobalt has no moment, it is 6.5 eV where HSE06 gives 4.2.", "At each structure's end our DFT code searched for a lower electronic state, with the net spin free. The atoms were held in that search, so it can miss a state that is lower only once they have moved. For the states that count it found none more than 0.03 eV lower.", "With r²SCAN+rVV10, VASP also relaxed the states that are stable or nearly so in a larger supercell, of 114 atoms whose images lie 14.4 Å apart, and corrected them likewise. That changed their energies by −0.15 eV at 0, −0.10 eV at −1 and −0.07 eV at −2. In that cell they and the perfect crystal were last relaxed with four k-points in place of one, which by itself changed their energies by up to 0.01 eV. DD-RSH-CAM wasn't run in that cell, and its energies at those charges are given the same changes. Any other charge takes the change of the nearest one that was repeated.", "As the Fermi level rises through the gap, the defect's charge goes from 0 to −1, then −2. (0/−1) lies 0.22 eV above the valence-band top and 1.28 eV below the conduction-band bottom. (−1/−2) lies 0.60 eV above the valence-band top and 0.91 eV below the conduction-band bottom. No positive state was found to be stable in the gap (though the crossing (+1/0) lies only 0.19 eV inside the valence band).", "Counting from the valence-band top, the study from r²SCAN+rVV10's energies, in HSE06's gap of 1.5 eV, has (0/−1) at 0.29 eV; (−1/−2) at 0.65 eV. That puts (0/−1) 1.21 eV and (−1/−2) 0.85 eV below HSE06's conduction-band bottom.", "At a charge of 0, it has 6 Se at 2.62 Å, where W had 6 Se at 2.52 Å. At a charge of −1, with one unpaired electron and 67% of the atoms' spin on one Zr and six W, it has 6 Se at 2.62 Å, where W had 6 Se at 2.52 Å. At a charge of −2, it has 6 Se at 2.62 Å, where W had 6 Se at 2.52 Å.", "The defect's own relaxation in DD-RSH-CAM gained 0.01 eV at +2, 0.01 eV at +1, 0.00 eV at 0, 0.00 eV at −1 and 0.00 eV at −2.", "At a charge of −1 the defect can capture an electron from the conduction-band bottom, which frees 0.91 eV. The atoms then move, by 0.6 amu^½ Å in mass-weighted distance, and give 0.02 eV to phonons, so the emission peaks at 0.89 eV. They relax too little within the cell for the phonons' energy to be told from noise, but by a classical estimate the band is 0.08 eV wide at half its height at 300 K. As it came, that energy is 27 meV, for a Huang–Rhys factor of 0.9, which is only for information. The two states' parabolas cross 8.1 eV up, which is the classical barrier to capture without light. Any error in DD-RSH-CAM's gap passes into these energies. This isn't the light of a transition within Zr's own d or f shells, which wasn't calculated. With so little relaxation the barrier can't be told from noise either. This hybrid's light, as it's calculated here, wasn't checked against measurement.", "Each layer's mean position in its plane was held, since in a supercell one defect can make whole layers slide, as it couldn't in a large crystal. Where Zr has a partly filled d or f shell, its levels are less sure, since its starting structures and spins come from semilocal functionals, and a hybrid too can misplace such a shell. No sure result came of the search for a distortion that traps a hole at a charge of 0, so a lower state at a charge of +1 may have been missed."]}, "run_times": ["HSE06 single point, with a search for lower states, in our DFT code, 2 runs (54 atoms): 184 to 301 s each on 8 vCPUs (AMD EPYC).", "HSE06 relaxation, with a search for lower states, in our DFT code, 7 runs (54 atoms): 198 to 1,990 s each on 8 vCPUs (AMD EPYC, Intel Xeon).", "HSE06 band edges of the host in our DFT code (6 atoms): 7 s on 16 vCPUs (AMD EPYC).", "HSE06 relaxation of the host's own cell in our DFT code (6 atoms): 26 s on 8 vCPUs (Intel Xeon).", "HSE06 band edges of the host in our DFT code (6 atoms): 41 s on 8 vCPUs (Intel Xeon).", "DD-RSH-CAM single point, with a search for lower states, in our DFT code, 2 runs (54 atoms): 212 to 548 s each on 8 vCPUs (AMD EPYC).", "DD-RSH-CAM relaxation, with a search for lower states, in our DFT code, 7 runs (54 atoms): 205 to 2,788 s each on 8 vCPUs (AMD EPYC, Intel Xeon).", "DD-RSH-CAM band edges of the host in our DFT code (6 atoms): 7 s on 16 vCPUs (AMD EPYC).", "DD-RSH-CAM relaxation of the host's own cell in our DFT code (6 atoms): 17 s on 8 vCPUs (Intel Xeon).", "DD-RSH-CAM band edges of the host in our DFT code (6 atoms): 17 s on 8 vCPUs (AMD EPYC).", "HSE06 single point of a reference in our DFT code, 2 runs (1 to 2 atoms): 14 to 72 s each on 8 vCPUs (AMD EPYC, Intel Xeon).", "r²SCAN+rVV10 single point, with a search for lower states, in our DFT code, 4 runs (54 atoms): 92 to 744 s each on 8 vCPUs (AMD EPYC, Intel Xeon).", "r²SCAN+rVV10 single point of a reference in our DFT code, 2 runs (1 to 2 atoms): 3 to 15 s each on 8 vCPUs (AMD EPYC, Intel Xeon).", "G₀W₀ of the host in our DFT code (6 atoms): 12 s on 16 vCPUs (AMD EPYC).", "G₀W₀ of a doped supercell in our DFT code, 2 runs (54 atoms): 113 to 160 s each on 16 vCPUs (AMD EPYC)."]}